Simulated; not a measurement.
{"formula": "CdMn7O12", "space_group": "Im-3", "property": "magnetic moments under pressure", "method": {"name": "r²SCAN+U (U = 1.7 eV on Mn), from cells of slightly less and more volume with the shape and atoms relaxed, at 0 K", "program": "dft", "known_error": "In our tests of r²SCAN on three strongly magnetic metals, the net moment's fall with pressure was within 12% of the measured one in two of them, but three times too small in YFe₂, and in 29 crystals whose d ln m/d ln V was 1 or more, another meta-GGA found no magnetic order in half, and typically differed by a factor of two in the rest."}, "notes": ["The remaining notes are on the crystal's structure and ground state.", "r²SCAN+U can choose the wrong magnetic order, or give one to a crystal that really has none."], "caution": "The crystal's structure or ground state is in some doubt; see the notes after the results.", "values": {"log_moment_slope_with_log_volume": 0.35, "hydrostatic_bulk_modulus_GPa": 203}, "structure": {"cell": {"a": 7.386}, "sites": [["Cd", "2a", 0, 0, 0], ["Mn", "6b", 0, 0.5, 0.5], ["Mn", "8c", 0.25, 0.25, 0.25], ["O", "24g", 0, 0.1786, 0.3097]], "relaxed_in": "r²SCAN+U (U = 1.7 eV on Mn)", "starting_structure": "a calculated one from the Materials Project"}, "ground_state": {"method": "r²SCAN+U", "program": "dft", "energy_above_hull_meV_per_atom": 30, "magnetic_order": "ferromagnetic", "kind_of_order_is_decided_in_this_method": false}, "notes_on_the_results": {"notes": ["With 2% less and more volume (steps of 0.02 in ln V), and the shape and atoms relaxed, in the same magnetic order, the pressure changes by +4.25 and −3.86 GPa, which is a bulk modulus of 203 GPa.", "The integral of the spin density's size, which is 1.45 μB per atom, changes by −0.67% when squeezed and by +0.72% when stretched, so d ln m/d ln V is 0.35. The net moment doesn't change.", "The remaining notes are on the crystal's structure and ground state.", "The Mn ions lie on a symmetry axis and, by a rough count from the net moment, may have their d level partly filled, and no run started from a Jahn–Teller distortion that alternates from ion to ion. So r²SCAN+U could have missed a gap that needs such a distortion, or an order of the orbitals or charges.", "The ground state's Fermi level lies about 1.0 eV above a gap of about 0.4 eV, with 3 electrons between them for every 20 atoms.", "The crystal comes out as a metal with its U, which suits insulators: a U favours moments, and an order of charges or orbitals that would open a gap can be missed."]}, "run_times": {"this_property": ["r²SCAN+U relaxation in a fixed cell, 3 runs (20 atoms, 8×8×8 k-mesh, spin-polarised): from 24 s (3 steps) to 37 s (4 steps) on 16 vCPUs (AMD EPYC), summing to 92 s."]}}